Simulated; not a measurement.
{"formula": "La3RhAl3Si2", "space_group": "P-62m", "property": "orbital make-up of the electronic states", "method": {"name": "r²SCAN, with Löwdin's projections of the states", "program": "our DFT code", "known_error": "In our tests on 61 crystals, our DFT code and VASP agreed within 0.05 eV on a centre and 1 point on a share nine times in ten, but another choice of orbitals often changes a share by 10 to 60% of itself, and typically moves a centre by 0.1 eV, or by 0.3 for an early metal's d and 0.7 for a metal's p."}, "notes": ["Our DFT code projects the states on free atoms' orbitals, made orthogonal by Löwdin's method, and our own script averages over energy, so counts and shares are approximate.", "A shell's centre is the mean energy of the middle 80% of its filled states, over all its element's atoms, and its marks are the means around their 10% and 90% points. Its count includes its share of the bonds, so a formally empty shell has one too.", "Energies are from the Fermi level, and states are counted down to −12 eV, or −17 for La 5d, Al 3p and Si 3p. A shell may have gaps between its marks, so its centre is a mean and needn't be a level. Weight in a distant band can pull a mark far out, and the centre too.", "Densities of states are of both spins, and are converged to about 5%, except beside narrow peaks and in dips. Those at the Fermi level are averaged over about 0.1 eV, so beside a steep edge they take in its tail.", "The rest of the states lies in shells that aren't named, such as most elements' outer s, or in no orbital, as between the atoms. Most metals' empty p shells aren't projected on, so their neighbours' counts and shares take in part of that weight.", "The d shell of La is wide enough to take in part of the neighbours' states, so its weight in the filled states and at the Fermi level can be too high.", "The f shell of La is empty in the free atom, so its count is mixed in from other states, and its weight in the filled states and at the Fermi level depends much on the projection."], "structure": {"cell": {"a": 7.217, "c": 4.415}, "sites": [["La", "3f", 0.412, 0, 0], ["Rh", "1a", 0, 0, 0], ["Al", "3g", 0.7772, 0, 0.5], ["Si", "2d", "1/3", "2/3", 0.5]], "relaxed_in": "r²SCAN", "starting_structure": "a calculated one from the Alexandria database"}, "values": {"filled_shells": {"La 5d": {"electrons_per_atom": 2.3, "centre_eV": -2.46, "lower_mark_eV": -6.7, "upper_mark_eV": -0.4}, "La 4f": {"electrons_per_atom": 0.2, "centre_eV": -1.86, "lower_mark_eV": -4.5, "upper_mark_eV": -0.4}, "Rh 4d": {"electrons_per_atom": 8.3, "centre_eV": -2.67, "lower_mark_eV": -4.0, "upper_mark_eV": -1.6}, "Al 3p": {"electrons_per_atom": 2.0, "centre_eV": -3.0, "lower_mark_eV": -7.3, "upper_mark_eV": -0.6}, "Si 3p": {"electrons_per_atom": 2.9, "centre_eV": -2.31, "lower_mark_eV": -5.2, "upper_mark_eV": -1.0}}, "states_at_the_fermi_level_per_eV_per_atom": 0.33, "mean_states_per_eV_per_atom_in_ranges_from_the_fermi_level": {"−1.5 to 0 eV": 0.52, "−0.3 to 0 eV": 0.41, "0 to 0.3 eV": 0.34, "0 to 1.5 eV": 0.58}, "shares_at_the_fermi_level_percent": {"La 5d": 52, "Al 3p": 21, "Rh 4d": 9, "Si 3p": 5, "La 4f": 5, "the rest": 7}, "states_at_the_fermi_level_per_eV_per_atom_of_its_element": {"La 5d": 0.52, "La 4f": 0.046, "Rh 4d": 0.28, "Al 3p": 0.2, "Si 3p": 0.081}}, "ground_state": {"method": "r²SCAN", "program": "our DFT code", "energy_above_hull_meV_per_atom": 51, "magnetic_order": "none"}, "notes_on_the_results": {"notes": ["Within 1.5 eV of the Fermi level the density of states, per eV and atom and averaged over about 0.1 eV, is highest (1.50) at +1.45 eV. Within 1.5 eV of the Fermi level it is lowest (0.32) at +0.10 eV."]}, "run_times": {"this_property": ["Our DFT code, r²SCAN single point with density of states (9 atoms, 288 k-points, 1,815-point k-mesh for the density of states): 17 s on 16 vCPUs (AMD EPYC)."]}}